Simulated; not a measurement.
{"material": "HfIr₃ on GaN(000-1)", "family": "contacts to nitride semiconductors", "design": {"semiconductor": "GaN", "face": "(000-1)", "contact": "HfIr3"}, "name": "HfIr₃ on GaN(000-1)", "semiconductor": "GaN", "semiconductor_face": "(000-1)", "contact": "HfIr3", "contact_structure": "relaxed from COD 1522740", "contact_space_group": "Pm-3m", "spin": "none, so any magnetic order is left out", "terminating_element": null, "segregated_element": null, "method": "Periodic cells of alternating semiconductor and contact, each with two interfaces and its own orientation of the contact, which takes the strain. The learned potential PET-MAD chose each cell's endings and arrangement. Our DFT code then relaxed all but the semiconductor's middle in r²SCAN (PAW, 480 eV). A barrier joins r²SCAN's Fermi level to the bulk's HSE06 band edges through the electrostatic potential in that middle, with spin–orbit coupling in the valence edge. It is the named face's, and the interface energy is the mean of that face's and the opposite one's. The interface energy is against the bulk semiconductor and the strained contact, whose strain energy is the learned potential's, at the chemical potentials given, which are in the middle of any range that is left free, and against the pure element for any added atoms. That with no reservoir has each cell at the potentials that favour it least, of those that the two crystals allow. A relaxation has settled once its forces are under 0.12 eV/Å and the next step promises under 0.03 eV, or once they are under 0.35 eV/Å and two steps have gained under 0.03 eV.", "check_against_measurements": {"summary": "This method failed its comparison with measurements on such contacts. Against published electron barriers of 13 contacts on GaN and AlN, it was 1.16 eV off (root mean square), though studies of n-type and p-type layers differ by more than that among themselves. Within one study, the difference between two contacts was 1.00 eV off, which is worse than the 0.42 eV of predicting none. AlGaN₂, BN, most compounds and interface energies are unchecked. That comparison came before the search was made to favour stoichiometric faces, and a rerun of most of its cases was still worse than predicting none. The calculated gaps of GaN and AlN are 3.15 and 5.61 eV, against a measured 3.43 (Liu et al., MRS Proceedings) and 6.02 (Physical Review B 82, 075208, 2010). So these values are this method's, and aren't known to be a real contact's.", "properties": {}}, "notes": ["with one cell, the barrier is that of the arrangement found, and another search could give a different one", "on this polar face the barrier is rough, as the potential's slope in the semiconductor's middle is followed in a straight line to the face", "every interface is clean and at 0 K; the search lets the outer 3 to 4 Å of each crystal mix, which for a reactive metal can take up most or all of the contact, as that may be only 11 Å thick", "the search is short and can miss the lowest arrangement, and the barriers have no image lowering or band bending", "the k-mesh is shifted to leave out the zone's centre, so states at a band's very edge aren't sampled; a negative barrier means that the Fermi level lies in the band, and its size is rough", "VASP supplied the band edges' small steps from the k-mesh to the true extrema, and the spin–orbit shift", "in choosing the cells, any more or less N than a stoichiometric face has was priced at whichever end of the semiconductor's range of chemical potentials favours it least", "the search could add or remove outer atoms, so the element that meets the contact needn't be the one that usually ends this face"], "electron_barrier_eV": 0.91, "hole_barrier_eV": 2.24, "hse06_band_gap_eV": 3.15, "interface_energy_J_per_m2": 1.64, "interface_energy_with_no_reservoir_J_per_m2": 2.48, "values_are": "means over the cells", "cells_without_a_result": 0, "barrier_standard_error_eV": 0.27, "barrier_standard_error_is": "from the 0.27 eV by which such a contact's cells usually scatter", "chemical_potentials_against_the_elements_eV": {"Ga": -0.65, "N": -0.65, "Hf": -1.7, "Ir": -0.57}, "cells": [{"contact_face": "(100)", "contact_strains_percent": [-0.9, -4.7], "area_angstrom2": 44.0, "formula": "Ga40Hf12Ir29N41", "electron_barrier_eV": 0.91, "hole_barrier_eV": 2.24, "interface_energy_J_per_m2": 1.64, "rough_electron_barrier_at_the_opposite_face_eV": 1.57, "k_mesh": [6, 4, 1], "largest_force_eV_per_angstrom": 0.061, "relaxation_settled": true, "thickest_mixed_layer_angstrom": 0.0, "contact_atoms": 41, "contact_atoms_over_3.6_angstrom_from_the_semiconductors": 29, "structure_from_the_learned_potential": {"lattice_angstrom": [[4.783, 2.761, 0.0], [-6.377, 5.523, 0.0], [0.974, -4.014, 35.529]], "species": ["Ir", "Ir", "Ir", "Ir", "Ir", "Ir", "Ir", "Ir", "Ir", "Hf", "Hf", "Hf", "N", "Ga", "N", "Ga", "Ga", "N", "N", "Ga", "Ga", "N", "N", "Ga", "Ga", "Ga", "Ga", "Ga", "N", "N", "N", "N", "N", "Ga", "Ga", "Ga", "Ga", "Ga", "N", "N", "N", "N", "N", "Ga", "Ga", "Ga", "Ga", "Ga", "N", "N", "N", "N", "N", "Ga", "Ga", "Ga", "Ga", "Ga", "N", "N", "N", "N", "N", "Ga", "Ga", "Ga", "Ga", "Ga", "N", "N", "N", "N", "N", "Ga", "Ga", "Ga", "Ga", "Ga", "N", "N", "N", "N", "N", "Ga", "Ga", "Ga", "Ga", "Ga", "N", "N", "N", "N", "N", "Hf", "Hf", "Ir", "Ir", "Hf", "Ir", "Ir", "Ir", "Ir", "Ir", "Ir", "Hf", "Hf", "Hf", "Ir", "Ir", "Ir", "Ir", "Ir", "Ir", "Ir", "Ir", "Ir", "Hf", "Hf", "Hf", "Ir", "Ir", "Ir"], "cartesian_positions_angstrom": [[3.257, 3.077, -12.759], [-1.82, 6.29, -12.722], [1.895, 5.378, -12.734], [-0.493, 4.008, -12.728], [0.84, 1.694, -12.726], [-4.237, 4.884, -12.7], [-2.418, 4.412, -10.719], [1.371, 3.525, -10.798], [-1.256, 8.162, -10.681], [-0.008, 5.786, -10.699], [-1.023, 2.196, -10.733], [-3.626, 6.761, -10.756], [3.193, 3.118, -9.704], [-3.057, 3.762, -8.305], [0.052, 5.557, -7.647], [-1.603, 6.489, -8.186], [0.098, 3.672, -8.254], [-1.544, 2.753, -7.524], [-3.204, 5.568, -7.506], [3.162, 3.594, -7.866], [-4.907, 6.382, -8.105], [-1.602, 8.231, -7.319], [1.54, 2.699, -7.376], [-3.187, 5.531, -5.534], [-1.586, 2.781, -5.535], [0.019, 5.532, -5.594], [0.008, -0.022, -5.414], [1.563, 2.745, -5.453], [-4.772, 6.432, -4.841], [-3.191, 3.684, -4.911], [-1.58, 6.407, -4.875], [3.177, 3.692, -4.871], [-0.012, 3.708, -4.882], [-4.783, 6.443, -2.917], [-3.188, 3.682, -2.917], [-1.594, 6.443, -2.917], [3.188, 3.682, -2.917], [0.0, 3.682, -2.917], [-3.188, 5.522, -2.277], [-1.594, 2.761, -2.277], [0.0, 5.522, -2.277], [0.0, 0.0, -2.277], [1.594, 2.761, -2.277], [-3.188, 5.522, -0.32], [-1.594, 2.761, -0.32], [0.0, 5.522, -0.32], [0.0, 0.0, -0.32], [1.594, 2.761, -0.32], [-4.783, 6.443, 0.32], [-3.188, 3.682, 0.32], [-1.594, 6.443, 0.32], [3.188, 3.682, 0.32], [0.0, 3.682, 0.32], [-4.783, 6.443, 2.277], [-3.188, 3.682, 2.277], [-1.594, 6.443, 2.277], [3.188, 3.682, 2.277], [0.0, 3.682, 2.277], [-3.188, 5.522, 2.917], [-1.594, 2.761, 2.917], [0.0, 5.522, 2.917], [0.0, 0.0, 2.917], [1.594, 2.761, 2.917], [-3.186, 5.527, 4.865], [-1.595, 2.766, 4.862], [-0.002, 5.529, 4.866], [0.003, -0.001, 4.866], [1.595, 2.762, 4.862], [-4.781, 6.444, 5.512], [-3.189, 3.686, 5.512], [-1.596, 6.444, 5.523], [3.19, 3.684, 5.502], [0.001, 3.685, 5.502], [0.002, 3.693, 7.44], [3.197, 3.684, 7.44], [-3.194, 3.689, 7.457], [-4.782, 6.44, 7.457], [-1.601, 6.443, 7.478], [-1.59, 2.764, 8.086], [1.595, 2.769, 8.086], [0.003, 5.522, 8.106], [-0.002, 0.009, 8.106], [-3.2, 5.52, 8.13], [-1.566, 2.777, 10.009], [1.618, 2.785, 10.008], [0.008, 5.532, 10.056], [0.009, 0.01, 10.056], [-3.211, 5.515, 10.086], [-1.596, 6.447, 10.652], [0.009, 3.681, 10.701], [3.188, 3.697, 10.699], [1.587, 0.948, 10.737], [-3.173, 3.668, 10.737], [-2.818, 2.926, 12.732], [1.121, 1.63, 12.732], [3.357, 3.299, 12.765], [-0.253, 4.028, 12.768], [-1.632, 6.424, 12.788], [-3.49, 6.862, 14.707], [-2.187, 4.598, 14.709], [-5.874, 5.484, 14.714], [0.214, 5.984, 14.715], [-0.844, 2.281, 14.754], [1.548, 3.659, 14.754], [-1.644, 6.42, 16.794], [-2.698, 2.736, 16.758], [1.012, 1.829, 16.756], [-4.034, 5.041, 16.718], [-0.314, 4.126, 16.736], [3.41, 3.197, 16.736], [0.226, 5.964, 18.769], [-0.844, 2.28, 18.762], [-3.503, 6.882, 18.767], [-5.888, 5.502, 18.765], [-2.174, 4.578, 18.772], [1.55, 3.662, 18.755], [-1.64, 6.429, 20.769], [-2.702, 2.737, 20.782], [1.01, 1.822, 20.766], [-4.028, 5.042, 20.795], [-0.301, 4.125, 20.78], [3.398, 3.203, 20.789]]}, "structure_relaxed_in_r2scan": {"lattice_angstrom": [[4.783, 2.761, 0.0], [-6.377, 5.523, 0.0], [1.01, -4.095, 35.586]], "species": ["Ir", "Ir", "Ir", "Ir", "Ir", "Ir", "Ir", "Ir", "Ir", "Hf", "Hf", "Hf", "N", "Ga", "N", "Ga", "Ga", "N", "N", "Ga", "Ga", "N", "N", "Ga", "Ga", "Ga", "Ga", "Ga", "N", "N", "N", "N", "N", "Ga", "Ga", "Ga", "Ga", "Ga", "N", "N", "N", "N", "N", "Ga", "Ga", "Ga", "Ga", "Ga", "N", "N", "N", "N", "N", "Ga", "Ga", "Ga", "Ga", "Ga", "N", "N", "N", "N", "N", "Ga", "Ga", "Ga", "Ga", "Ga", "N", "N", "N", "N", "N", "Ga", "Ga", "Ga", "Ga", "Ga", "N", "N", "N", "N", "N", "Ga", "Ga", "Ga", "Ga", "Ga", "N", "N", "N", "N", "N", "Hf", "Hf", "Ir", "Ir", "Hf", "Ir", "Ir", "Ir", "Ir", "Ir", "Ir", "Hf", "Hf", "Hf", "Ir", "Ir", "Ir", "Ir", "Ir", "Ir", "Ir", "Ir", "Ir", "Hf", "Hf", "Hf", "Ir", "Ir", "Ir"], "cartesian_positions_angstrom": [[3.21, 3.158, -12.761], [-1.856, 6.375, -12.722], [1.875, 5.467, -12.726], [-0.521, 4.095, -12.724], [0.801, 1.775, -12.718], [-4.268, 4.977, -12.713], [-2.429, 4.515, -10.678], [1.35, 3.619, -10.785], [-1.303, 8.234, -10.691], [-0.012, 5.885, -10.689], [-1.037, 2.298, -10.707], [-3.694, 6.83, -10.738], [3.17, 3.198, -9.725], [-3.056, 3.737, -8.281], [0.057, 5.534, -7.622], [-1.622, 6.432, -8.184], [0.128, 3.666, -8.273], [-1.528, 2.739, -7.53], [-3.205, 5.531, -7.474], [3.169, 3.573, -7.868], [-4.902, 6.345, -8.111], [-1.605, 8.192, -7.332], [1.547, 2.672, -7.38], [-3.184, 5.517, -5.523], [-1.575, 2.771, -5.546], [0.022, 5.521, -5.591], [0.01, -0.039, -5.428], [1.567, 2.732, -5.463], [-4.772, 6.421, -4.838], [-3.183, 3.669, -4.901], [-1.575, 6.398, -4.865], [3.183, 3.682, -4.87], [-0.006, 3.698, -4.877], [-4.783, 6.443, -2.917], [-3.188, 3.682, -2.917], [-1.594, 6.443, -2.917], [3.188, 3.682, -2.917], [0.0, 3.682, -2.917], [-3.188, 5.522, -2.277], [-1.594, 2.761, -2.277], [0.0, 5.522, -2.277], [0.0, 0.0, -2.277], [1.594, 2.761, -2.277], [-3.188, 5.522, -0.32], [-1.594, 2.761, -0.32], [0.0, 5.522, -0.32], [0.0, 0.0, -0.32], [1.594, 2.761, -0.32], [-4.783, 6.443, 0.32], [-3.188, 3.682, 0.32], [-1.594, 6.443, 0.32], [3.188, 3.682, 0.32], [0.0, 3.682, 0.32], [-4.783, 6.443, 2.277], [-3.188, 3.682, 2.277], [-1.594, 6.443, 2.277], [3.188, 3.682, 2.277], [0.0, 3.682, 2.277], [-3.188, 5.522, 2.917], [-1.594, 2.761, 2.917], [0.0, 5.522, 2.917], [0.0, 0.0, 2.917], [1.594, 2.761, 2.917], [-3.188, 5.524, 4.864], [-1.597, 2.763, 4.864], [-0.004, 5.527, 4.866], [0.001, -0.004, 4.866], [1.594, 2.76, 4.864], [-4.782, 6.441, 5.507], [-3.191, 3.685, 5.508], [-1.599, 6.442, 5.52], [3.189, 3.682, 5.499], [-0.001, 3.684, 5.499], [-0.001, 3.692, 7.44], [3.194, 3.68, 7.441], [-3.198, 3.69, 7.456], [-4.782, 6.434, 7.455], [-1.604, 6.44, 7.477], [-1.596, 2.764, 8.07], [1.592, 2.762, 8.069], [0.0, 5.524, 8.1], [-0.0, 0.003, 8.099], [-3.2, 5.519, 8.133], [-1.576, 2.768, 10.002], [1.608, 2.776, 10.0], [0.005, 5.53, 10.061], [0.006, 0.004, 10.06], [-3.211, 5.512, 10.103], [-1.596, 6.445, 10.675], [0.002, 3.678, 10.661], [3.182, 3.688, 10.659], [1.578, 0.95, 10.746], [-3.173, 3.657, 10.746], [-2.817, 2.938, 12.763], [1.132, 1.626, 12.76], [3.336, 3.345, 12.714], [-0.224, 3.989, 12.713], [-1.624, 6.437, 12.812], [-3.482, 6.865, 14.728], [-2.164, 4.609, 14.726], [-5.89, 5.486, 14.734], [0.208, 5.988, 14.736], [-0.841, 2.285, 14.777], [1.55, 3.665, 14.773], [-1.638, 6.427, 16.831], [-2.697, 2.745, 16.787], [1.018, 1.828, 16.786], [-4.028, 5.048, 16.74], [-0.306, 4.124, 16.77], [3.407, 3.206, 16.766], [0.228, 5.971, 18.805], [-0.838, 2.287, 18.797], [-3.5, 6.883, 18.807], [-5.885, 5.506, 18.802], [-2.173, 4.587, 18.807], [1.55, 3.666, 18.794], [-1.638, 6.432, 20.815], [-2.696, 2.742, 20.82], [1.013, 1.823, 20.813], [-4.032, 5.048, 20.844], [-0.294, 4.127, 20.837], [3.401, 3.206, 20.831]]}}], "notes_on_the_results": {"notes": ["the search could add or remove atoms at the chemical potentials given, as if from a reservoir, and the interface energy includes what that gained; had the two crystals been their only source, with pure elements left over, the same cells would give 2.48 J/m², or less if those elements reacted in turn"]}, "run_times": ["structure search with the learned potential PET-MAD, 2 runs (75 to 122 atoms): 436 to 444 s each on 16 vCPUs (AMD EPYC, Intel Xeon).", "r²SCAN relaxation in our DFT code (122 atoms): 247 s on 16 vCPUs (AMD EPYC).", "r²SCAN single point in our DFT code (122 atoms): 1,374 s on 16 vCPUs (Intel Xeon)."]}